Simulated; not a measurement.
{"formula": "C16H20CaO12P2", "space_group": "P-1", "property": "Bader charges", "method": {"name": "r²SCAN+rVV10, with Bader's analysis of the density", "program": "our DFT code", "known_error": "In our tests on over 100 crystals, our DFT code's and VASP's mean charges of an element differed by 0.01 e in the median, and by about 0.3 e at most, in perchlorates, where our DFT code's match a calculation with all the electrons."}, "notes": ["Sites are numbered by element in the order of the structure's list, and are given only where an element's atoms differ by 0.05 e or more.", "A Bader charge is not an oxidation state: in a salt it's usually smaller, and in an alloy it also counts how the atoms share the space.", "Our own script averages the atoms' charges, and gives any maximum of the density on a bond between two like atoms of a non-metal or metalloid to those atoms.", "The remaining notes are on the crystal's structure and ground state.", "The gap in r²SCAN+rVV10 is typically 20 to 30% too narrow, by our tests."], "structure": {"cell": {"a": 5.152, "b": 5.74, "c": 16.487, "alpha": 92.56, "beta": 92.31, "gamma": 93.52}, "sites": [["Ca", "1a", 0, 0, 0], ["H", "2i", -0.0399, 0.4024, 0.8047], ["H", "2i", -0.0272, 0.8202, 0.7617], ["H", "2i", 0.0684, 0.3294, 0.5222], ["H", "2i", 0.1002, 0.0762, 0.6509], ["H", "2i", 0.2331, 0.2357, 0.7906], ["H", "2i", 0.3395, 0.8112, 0.1148], ["H", "2i", 0.3009, 0.4465, 0.0546], ["H", "2i", 0.4698, 0.0609, 0.1069], ["H", "2i", 0.4477, 0.6481, 0.3074], ["H", "2i", 0.4585, 0.975, 0.5635], ["C", "2i", 0.13, 0.7755, 0.723], ["C", "2i", 0.1719, 0.4132, 0.8012], ["C", "2i", 0.2026, 0.9199, 0.6613], ["C", "2i", 0.2662, 0.4153, 0.4307], ["C", "2i", 0.2554, 0.5699, 0.7353], ["C", "2i", 0.4022, 0.8622, 0.6114], ["C", "2i", 0.4544, 0.5121, 0.6853], ["C", "2i", 0.4726, 0.3432, 0.3769], ["P", "2i", 0.2981, 0.5153, 0.9004], ["O", "2i", 0.1552, 0.5976, 0.4218], ["O", "2i", 0.2031, 0.3469, 0.963], ["O", "2i", 0.2147, 0.2719, 0.4886], ["O", "2i", 0.2471, 0.7678, 0.9189], ["O", "2i", 0.3009, 0.9746, 0.1112], ["O", "2i", 0.3946, 0.5039, 0.1071]], "relaxed_in": "r²SCAN+rVV10", "starting_structure": "a measured one from the Crystallography Open Database"}, "values": {"mean_charges_e": {"Ca": 1.68, "H": 0.3, "C": 0.1, "P": 3.64, "O": -1.39}, "charges_of_unlike_sites_e": {"H1": 0.08, "H2": 0.08, "H3": 0.66, "H4": 0.07, "H5": 0.06, "H6": 0.62, "H7": 0.65, "H8": 0.63, "H9": 0.08, "H10": 0.1, "C1": -0.05, "C2": -0.7, "C3": -0.04, "C4": 1.65, "C5": 0.0, "C6": -0.02, "C7": -0.02, "C8": -0.02, "O1": -1.25, "O2": -1.55, "O3": -1.23, "O4": -1.56, "O5": -1.27, "O6": -1.46}, "mean_basin_volumes_Å3": {"Ca": 11.9, "H": 4.5, "C": 10.0, "P": 3.5, "O": 17.3}}, "ground_state": {"method": "r²SCAN+rVV10", "program": "our DFT code", "energy_above_hull_meV_per_atom": 120, "magnetic_order": "none"}, "run_times": {"this_property": ["Our DFT code, r²SCAN+rVV10 single point with Bader charges (51 atoms, 98 k-points): 52 s on 16 vCPUs (AMD EPYC)."]}}